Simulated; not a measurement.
{"formula": "Bi2CuVO7", "space_group": "P-1", "property": "orbital make-up of the electronic states", "method": {"name": "r²SCAN+U (U = 3 eV on Cu and 1 eV on V), with Löwdin's projections of the states", "program": "our DFT code", "known_error": "In our tests on eleven compounds of Cr to Ni, VASP's U, which acts on other orbitals than our DFT code's, gave the d states 1 to 9 points more of the valence edge, in one made the lowest empty state another band's, and moved the d states' centre up by up to 0.4 eV and the anion's p down by up to 0.6 in the five where those were compared, while another choice of orbitals often changes a share by 10 to 60% of itself."}, "notes": ["Our DFT code projects the states on free atoms' orbitals, made orthogonal by Löwdin's method, and our own script averages over energy, so counts and shares are approximate.", "A shell's centre is the mean energy of the middle 80% of its filled states, over all its element's atoms, and its marks are the means around their 10% and 90% points. Its count includes its share of the bonds, so a formally empty shell has one too.", "What a shell has below the lowest energy that is counted, as in the 2s bands of N, O and F, is left out, so its count can be short.", "Energies are from the valence-band top, and states are counted down to −12 eV, or −17 for Bi 6s. A shell may have gaps between its marks, so its centre is a mean and needn't be a level. Weight in a distant band can pull a mark far out, and the centre too.", "The U lowers the filled states of the shell that it acts on and raises the empty ones, so these figures depend on its size.", "The shares of the highest filled and the lowest empty state are means over any states that are degenerate with them. Those within 0.3 eV can differ, since a flatter band nearby can outweigh that state.", "The rest of the states lies in shells that aren't named, such as most elements' outer s, or in no orbital, as between the atoms. Most metals' empty p shells aren't projected on, so their neighbours' counts and shares take in part of that weight.", "These states are calculated without spin–orbit coupling, which would split Bi 6p.", "The remaining notes are on the crystal's structure and ground state.", "r²SCAN+U puts Cu's and Ag's filled d levels too high, so such a compound's gap is typically 0.8 to 1.5 eV too narrow, and can close."], "values": {"filled_shells": {"Bi 6s": {"electrons_per_atom": 1.8, "centre_eV": -8.06, "lower_mark_eV": -9.8, "upper_mark_eV": -0.8}, "Bi 6p": {"electrons_per_atom": 1.2, "centre_eV": -3.84, "lower_mark_eV": -5.6, "upper_mark_eV": -1.4}, "Cu 3d": {"electrons_per_atom": 9.1, "centre_eV": -4.12, "lower_mark_eV": -5.7, "upper_mark_eV": -2.0}, "V 3d": {"electrons_per_atom": 2.9, "centre_eV": -3.36, "lower_mark_eV": -4.7, "upper_mark_eV": -1.7}, "O 2p": {"electrons_per_atom": 4.9, "centre_eV": -2.65, "lower_mark_eV": -5.3, "upper_mark_eV": -0.8}}, "shares_within_0.3_eV_of_the_valence_band_top_percent": {"O 2p": 73, "Bi 6s": 15, "Bi 6p": 4, "V 3d": 4, "Cu 3d": 3, "the rest": 2}, "shares_within_0.3_eV_of_the_conduction_band_bottom_percent": {"O 2p": 55, "Cu 3d": 32, "Bi 6s": 3, "Bi 6p": 3, "V 3d": 1, "the rest": 5}, "shares_of_the_highest_filled_state_percent": {"O 2p": 72, "Bi 6s": 16, "V 3d": 4, "Bi 6p": 3, "Cu 3d": 3, "the rest": 2}, "shares_of_the_lowest_empty_state_percent": {"O 2p": 57, "Cu 3d": 29, "Bi 6s": 4, "Bi 6p": 3, "V 3d": 2, "the rest": 5}}, "structure": {"cell": {"a": 5.993, "b": 7.182, "c": 7.705, "alpha": 90.26, "beta": 107.3, "gamma": 107.55}, "sites": [["Bi", "2i", 0.4618, 0.1154, 0.773], ["Bi", "2i", 0.474, 0.3715, 0.2067], ["Cu", "1a", 0, 0, 0], ["Cu", "1c", 0, 0.5, 0], ["V", "2i", 0.1121, 0.7693, 0.4232], ["O", "2i", 0.0596, 0.2655, 0.064], ["O", "2i", 0.209, 0.3083, 0.6811], ["O", "2i", 0.2096, 0.7888, 0.6603], ["O", "2i", 0.2393, 0.995, 0.3686], ["O", "2i", 0.2507, 0.6246, 0.3514], ["O", "2i", 0.3271, 0.0689, 0.0224], ["O", "2i", 0.3376, 0.5968, 0.017]], "relaxed_in": "r²SCAN+U (U = 3 eV on Cu and 1 eV on V)", "starting_structure": "a calculated one from the Alexandria database"}, "ground_state": {"method": "r²SCAN+U", "program": "our DFT code", "energy_above_hull_meV_per_atom": 73, "magnetic_order": "none"}, "notes_on_the_results": {"notes": ["The remaining notes are on the crystal's structure and ground state.", "Spin–orbit coupling takes the ground state's density of states at the Fermi level from 0.00 to 0.08 per eV per atom."]}, "run_times": {"this_property": ["Our DFT code, r²SCAN+U single point with density of states (22 atoms, 175 k-points, 640-point k-mesh for the density of states): 2.6 min on 16 vCPUs (AMD EPYC)."]}}